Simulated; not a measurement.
{"formula": "Ca5Ge2N6", "space_group": "C2/m", "property": "electric field gradients and quadrupole couplings", "method": {"name": "r²SCAN", "program": "dft", "known_error": "In our tests on 74 crystals, 83 quadrupole couplings of various elements lay typically 10% from the measured ones, and within 25% four times in five, though small ones can be far off."}, "notes": ["The gradients are for atoms at rest. Vzz is the tensor's principal value of largest size. A coupling is the size of eQVzz/h, for the isotope's tabulated quadrupole moment Q (Stone, IAEA, INDC(NDS)-0833, 2021). A site's number counts its element's sites in the structure's order.", "The remaining notes are on the crystal's structure and ground state.", "The gap in r²SCAN is typically 20 to 30% too narrow, by our tests."], "caution": "Some of these results are doubtful; see the notes after them.", "structure": {"cell": {"a": 6.337, "b": 10.25, "c": 12.065, "beta": 97.84}, "sites": [["Ca", "4g", 0, 0.1917, 0], ["Ca", "4h", 0, 0.2504, 0.5], ["Ca", "4i", 0.0896, 0, 0.7086], ["Ca", "8j", 0.0562, 0.3251, 0.7608], ["Ge", "4i", 0.3108, 0, 0.4323], ["Ge", "4i", 0.3424, 0, 0.9243], ["N", "4i", 0.3488, 0, 0.0826], ["N", "4i", 0.3923, 0, 0.5936], ["N", "8j", 0.1854, 0.1507, 0.3714], ["N", "8j", 0.2362, 0.1537, 0.86]], "relaxed_in": "r²SCAN", "starting_structure": "a guess, made by putting other elements into another crystal's structure, and relaxing or resizing it with learned potentials"}, "values": {"sites": {"Ca1": {"Vzz_1e21_V_per_m2": -6.37, "asymmetry": 0.51, "isotope": "43Ca", "quadrupole_coupling_size_MHz": 6.29, "highest_NQR_line_MHz": 1.31}, "Ca2": {"Vzz_1e21_V_per_m2": -4.67, "asymmetry": 0.45, "isotope": "43Ca", "quadrupole_coupling_size_MHz": 4.6, "highest_NQR_line_MHz": 0.966}, "Ca3": {"Vzz_1e21_V_per_m2": 3.72, "asymmetry": 0.39, "isotope": "43Ca", "quadrupole_coupling_size_MHz": 3.67, "highest_NQR_line_MHz": 0.774}, "Ca4": {"Vzz_1e21_V_per_m2": -3.38, "asymmetry": 0.86, "isotope": "43Ca", "quadrupole_coupling_size_MHz": 3.34, "highest_NQR_line_MHz": 0.659}, "Ge1": {"Vzz_1e21_V_per_m2": 8.66, "asymmetry": 0.64, "isotope": "73Ge", "quadrupole_coupling_size_MHz": 41.0, "highest_NQR_line_MHz": 6.61}, "Ge2": {"Vzz_1e21_V_per_m2": 7.76, "asymmetry": 0.76, "isotope": "73Ge", "quadrupole_coupling_size_MHz": 36.8, "highest_NQR_line_MHz": 5.83}, "N1": {"Vzz_1e21_V_per_m2": -4.28, "asymmetry": 0.26, "Vzz_axis": "along b", "isotope": "14N", "quadrupole_coupling_size_MHz": 2.12, "highest_NQR_line_MHz": 1.72}, "N2": {"Vzz_1e21_V_per_m2": 3.62, "asymmetry": 0.71, "Vzz_axis": "at 36° to its shortest bond (to Ge)", "isotope": "14N", "quadrupole_coupling_size_MHz": 1.79, "highest_NQR_line_MHz": 1.66}, "N3": {"Vzz_1e21_V_per_m2": 4.88, "asymmetry": 0.14, "Vzz_axis": "towards a neighbouring Ge", "isotope": "14N", "quadrupole_coupling_size_MHz": 2.41, "highest_NQR_line_MHz": 1.9}, "N4": {"Vzz_1e21_V_per_m2": 3.62, "asymmetry": 0.24, "Vzz_axis": "towards a neighbouring Ge", "isotope": "14N", "quadrupole_coupling_size_MHz": 1.79, "highest_NQR_line_MHz": 1.45}}}, "ground_state": {"method": "r²SCAN", "program": "dft", "energy_above_hull_meV_per_atom": 0, "magnetic_order": "none"}, "notes_on_the_results": {"notes": ["By Löwdin's projections, N1's p orbital along the axis of Vzz holds 1.59 electrons, and the two across it 1.38 each on average; N2's p orbital along the axis of Vzz holds 1.33 electrons, and the two across it 1.51 each on average; N3's p orbital along the axis of Vzz holds 1.32 electrons, and the two across it 1.53 each on average. These counts move charge from anions to cations, so they compare only between sites with like neighbours, and to about 0.03 electron. In our tests such counts followed large changes of a gradient, but not always those of about 10%.", "Where the asymmetry is near 1, Vzz's sign and axis say little.", "The remaining notes are on the crystal's structure and ground state.", "Learned potentials relaxed some other structures of this formula and put them higher, and DFT didn't calculate them, so one may still be lower."]}, "run_times": {"this_property": ["r²SCAN single point with electric field gradients (26 atoms, 108 k-points): 11 s on 16 vCPUs (AMD EPYC).", "r²SCAN single point (26 atoms, 108 k-points): 17 s on 16 vCPUs (AMD EPYC).", "Together these used 7.5 vCPU-minutes."]}}